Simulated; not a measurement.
{"formula": "WNiP2", "space_group": "P6_3/mmc", "property": "Raman spectrum", "method": {"name": "harmonic modes at Γ, from force constants by perturbation theory in r²SCAN", "program": "The DFT code, with our own scripts for the modes and their symmetries", "known_error": "In our tests on 8 metals, half of 23 measured Raman lines were met within 2.1%, but three were 13 to 15% off."}, "notes": ["Only a few kinds of bond are examined in naming a mode's motion, so it may also stretch others.", "The lines' areas aren't calculated.", "The k-points can move a metal's low modes far: in our tests a denser mesh raised one by half in one metal, and made a large imaginary one real in another.", "The values leave out spin–orbit coupling."], "caution": "Some of these results are doubtful; see the notes after them.", "structure": {"cell": {"a": 3.331, "c": 11.174}, "sites": [["W", "2b", 0, 0, 0.25], ["Ni", "2a", 0, 0, 0], ["P", "4f", "1/3", "2/3", 0.1127]], "relaxed_in": "r²SCAN", "starting_structure": "a calculated one from the Materials Project"}, "values": {"lines_allowed_by_symmetry": 4, "strongest_line_cm-1": null, "strongest_line_percent_of_area": null, "strongest_line_efficiency_1e-9_per_cm_per_sr": null, "total_efficiency_1e-9_per_cm_per_sr": null, "lines": [{"frequency_cm-1": 90, "symmetry": "E2g", "kinetic_energy_and_motion": "W 87%"}, {"frequency_cm-1": 322, "symmetry": "E1g", "kinetic_energy_and_motion": "P 100%; stretches Ni–P"}, {"frequency_cm-1": 379, "symmetry": "E2g", "kinetic_energy_and_motion": "P 87%"}, {"frequency_cm-1": 384, "symmetry": "A1g", "kinetic_energy_and_motion": "P 100%"}], "optical_modes_by_where_symmetry_allows_them": {"Raman": "A1g + E1g + 2E2g", "infrared": "2A2u + 2E1u", "neither Raman nor infrared": "2B1g + 2B2u + 2E2u"}}, "ground_state": {"method": "r²SCAN", "program": "dft", "energy_above_hull_meV_per_atom": 0, "magnetic_order": "none"}, "notes_on_the_results": {"notes": ["In r²SCAN the crystal has no gap, so any laser would be in resonance.", "A separate calculation of its harmonic spectrum, by frozen waves, found no imaginary mode at its own wavevectors.", "The remaining notes are on the crystal's structure and ground state.", "Learned potentials relaxed some other structures of this formula and put them higher, and DFT didn't calculate them, so one may still be lower."]}, "run_times": {"this_property": ["r²SCAN DFPT Γ-point phonons with their ground state (8 atoms, 1,125 k-points): 4.4 min on 16 vCPUs (AMD EPYC)."]}}